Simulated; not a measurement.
{"formula": "Ag2CuP4O12", "space_group": "C2/c", "property": "band gap and magnetic moments under pressure", "method": {"name": "r²SCAN, from cells of slightly less and more volume with the shape and atoms relaxed, at 0 K", "program": "dft", "known_error": "In our tests of r²SCAN on nine mostly stiff crystals without moments, the gap's dE/d ln V was on average 1.0 eV from the measured one and its dE/dP 7 meV per GPa, though a soft crystal's error per GPa can be many times that, and those tests say nothing of a magnet's slopes."}, "notes": ["The remaining notes are on the crystal's structure and ground state.", "r²SCAN can choose the wrong magnetic order, or give one to a crystal that really has none."], "caution": "Some of these results are doubtful; see the notes after them.", "values": {"gap_slope_with_pressure_meV_per_GPa": 2.7, "gap_slope_with_log_volume_eV": -0.11, "least_direct_gap_slope_with_log_volume_eV": -0.17, "log_moment_slope_with_log_volume": 0.01, "hydrostatic_bulk_modulus_GPa": 41.1}, "structure": {"cell": {"a": 9.554, "b": 13.109, "c": 7.804, "beta": 95.32}, "sites": [["Ag", "8f", 0.1652, 0.1564, 0.1791], ["Cu", "4e", 0, 0.6389, 0.25], ["P", "8f", 0.1061, 0.1479, 0.6261], ["P", "8f", 0.1331, 0.4251, 0.1703], ["O", "4e", 0, 0.3757, 0.25], ["O", "4e", 0, 0.9025, 0.25], ["O", "8f", 0.0586, 0.1234, 0.4444], ["O", "8f", 0.1117, 0.4626, 0.6446], ["O", "8f", 0.1298, 0.2579, 0.677], ["O", "8f", 0.165, 0.36, 0.0232], ["O", "8f", 0.2465, 0.0855, 0.673]], "relaxed_in": "r²SCAN", "starting_structure": "a calculated one from the Materials Project"}, "ground_state": {"method": "r²SCAN", "program": "dft", "energy_above_hull_meV_per_atom": 0, "band_gap_eV": 1.13, "magnetic_order": "ferromagnetic", "kind_of_order_is_decided_in_this_method": false}, "notes_on_the_results": {"notes": ["With 2% less and more volume (steps of 0.02 in ln V), and the shape and atoms relaxed, in the same magnetic order, the pressure changes by +0.89 and −0.75 GPa, which is a bulk modulus of 41.1 GPa. Each 1% of volume changes a by 0.09%, b by 0.53% and c by 0.38%, and the angles too.", "The r²SCAN gap changes by +6 meV when squeezed and by +2 meV when stretched, so dE/d ln V is −0.11 eV and dE/dP is 2.7 meV per GPa. The two sides differ, so that slope is rough.", "The least direct gap changes by +7 meV when squeezed and by 0 meV when stretched, so its dE/d ln V is −0.17 eV and its dE/dP is 4.0 meV per GPa. The two sides differ, so that slope is rough.", "The integral of the spin density's size, which is 0.06 μB per atom, changes by −0.03% when squeezed and by +0.03% when stretched, so d ln m/d ln V is 0.01. The net moment doesn't change.", "A slope of under 1 eV in the volume is within the method's error, so even its sign is unsure.", "The remaining notes are on the crystal's structure and ground state.", "The magnetic order is undecided, since the lowest states are too close to rank with confidence.", "Without a U, the gap in r²SCAN of a compound with moments on an open d shell can be several times too narrow."]}, "run_times": {"this_property": ["r²SCAN relaxation in a fixed cell, 7 runs (38 atoms, 80 k-points, spin-polarised): from 65 s (7 steps) to 2.2 min (6 steps) on 16 vCPUs (AMD EPYC), summing to 11 min.", "r²SCAN single point with band energies, 3 runs (38 atoms, 80 k-points, spin-polarised): from 39 s (bands at 31 k-points) to 48 s (bands at 37 k-points) on 16 vCPUs (AMD EPYC), summing to 2.2 min.", "Together these used 3.4 vCPU-hours."]}}